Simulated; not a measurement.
{"formula": "EuZnGe", "space_group": "P6_3/mmc", "property": "magnetic moments under pressure", "method": {"name": "r²SCAN, from cells of slightly less and more volume with the shape and atoms relaxed, at 0 K", "program": "dft", "known_error": "In our tests of r²SCAN on three strongly magnetic metals, the net moment's fall with pressure was within 12% of the measured one in two of them, but three times too small in YFe₂, and in 29 crystals whose d ln m/d ln V was 1 or more, another meta-GGA found no magnetic order in half, and typically differed by a factor of two in the rest."}, "notes": ["The remaining notes are on the crystal's structure and ground state.", "r²SCAN puts Eu's filled 4f levels too high, which narrows the gap of a compound of divalent Eu or closes it, and its volume can be 5% too small.", "r²SCAN can choose the wrong magnetic order in a metal."], "values": {"log_moment_slope_with_log_volume": 0.02, "hydrostatic_bulk_modulus_GPa": 53.0}, "structure": {"cell": {"a": 4.279, "c": 8.6}, "sites": [["Eu", "2a", 0, 0, 0], ["Zn", "2c", "1/3", "2/3", 0.25], ["Ge", "2d", "1/3", "2/3", 0.75]], "relaxed_in": "r²SCAN", "starting_structure": "a calculated one from the Materials Project"}, "ground_state": {"method": "r²SCAN", "program": "dft", "energy_above_hull_meV_per_atom": 0, "magnetic_order": "ferromagnetic"}, "notes_on_the_results": {"notes": ["With 2% less and more volume (steps of 0.02 in ln V), and the shape and atoms relaxed, in the same magnetic order, the pressure changes by +1.10 and −1.02 GPa, which is a bulk modulus of 53.0 GPa. Each 1% of volume changes a by 0.21% and c by 0.59%.", "The integral of the spin density's size, which is 2.41 μB per atom, changes by −0.04% when squeezed and by +0.04% when stretched, so d ln m/d ln V is 0.02. The net moment changes by −0.003 and +0.003 μB per formula unit."]}, "run_times": {"this_property": ["r²SCAN relaxation in a fixed cell, 7 runs (6 atoms, 864 k-points, spin-polarised, 1 step): 10 to 12 s each on 16 vCPUs (AMD EPYC), summing to 80 s."]}}